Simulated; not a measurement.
{"formula": "Na4PaPu3S8", "space_group": "R-3m", "property": "electric field gradients and quadrupole couplings", "method": {"name": "r²SCAN", "program": "dft", "known_error": "In our tests on 74 crystals, none a known magnet or with a U, 83 quadrupole couplings lay typically 10% from the measured ones, but small ones can be far off, and in four salts with nearly degenerate d orbitals Fe's Mössbauer splittings were mostly 1.6 to 3 times too large."}, "notes": ["The gradients are for atoms at rest. Vzz is the tensor's principal value of largest size. A coupling is the size of eQVzz/h, for the isotope's tabulated quadrupole moment Q (Stone, IAEA, INDC(NDS)-0833, 2021). A site's number counts its element's sites in the structure's order.", "Spin–orbit coupling is left out, which can move the gradients at and beside Pa and Pu. In our tests it moved some heavy elements' by next to nothing, and Bi's in Bi₂Se₃ by over half.", "The gradients are those of the magnetic state, whose order, uneven filling of the orbitals or slight distortion can give a site a gradient or an asymmetry that the structure's symmetry forbids. Where it makes a site's atoms differ, the largest is given. An NQR line leaves out the hyperfine field of that order, which would split it.", "The remaining notes are on the crystal's structure and ground state.", "Few compounds of Pa have been made, so a missing competing phase is likelier than usual.", "A partly filled 5f shell has several states in r²SCAN, and a calculation can end in one that is up to 0.1 eV per atom above the lowest, with another gap and another ranking of the magnetic orders.", "The ground state's moments on protactinium and plutonium are the spins alone, without the orbital moments that spin–orbit coupling brings. The real moments on protactinium and plutonium, and their order, may be quite different, or they may vanish.", "r²SCAN can give a metal moments that are too large, or that the real one lacks, and can choose the wrong order."], "caution": "Some of these results are doubtful; see the notes after them.", "structure": {"cell": {"a": 8.189, "c": 19.787}, "sites": [["Na", "3a", 0, 0, 0], ["Na", "9e", 0.5, 0, 0], ["Pa", "3b", 0, 0, 0.5], ["Pu", "9d", 0.5, 0, 0.5], ["S", "6c", 0, 0, 0.2443], ["S", "18h", 0.1624, 0.8376, 0.5771]], "relaxed_in": "r²SCAN", "starting_structure": "a calculated one from the Alexandria database"}, "values": {"sites": {"Na1": {"Vzz_1e21_V_per_m2": -0.03}, "Na2": {"Vzz_1e21_V_per_m2": 0.16, "asymmetry": 0.5, "Vzz_axis": "at right angles to c", "isotope": "23Na", "quadrupole_coupling_size_MHz": 0.39, "highest_NQR_line_MHz": 0.203}, "Pa": {"Vzz_1e21_V_per_m2": null}, "Pu": {"Vzz_1e21_V_per_m2": null}, "S1": {"Vzz_1e21_V_per_m2": 0.04}, "S2": {"Vzz_1e21_V_per_m2": 0.17, "asymmetry": 0.33, "isotope": "33S", "quadrupole_coupling_size_MHz": 0.289, "highest_NQR_line_MHz": 0.147}}}, "ground_state": {"method": "r²SCAN", "program": "dft", "energy_above_hull_meV_per_atom": 3, "magnetic_order": "ferromagnetic", "kind_of_order_is_decided_in_this_method": false}, "notes_on_the_results": {"notes": ["In 10²¹ V/m², Vzz comes out as +8.11 (asymmetry 0.00) at Pa and +14.1 (asymmetry 0.18) at Pu. That isn't given as a value, since the f shell may be partly filled, and this calculation can't be relied on for which of its orbitals are filled.", "At S1 and S2, a coarser mesh of k-points may change the gradient by up to a quarter, or by 0.04 × 10²¹ V/m² where it is small.", "At Na1 the asymmetry comes out as 0.00, with Vzz along c, and 23Na's coupling and highest NQR line as 0.088 and 0.044 MHz. Only Vzz is given as a value, and it shows only that the gradient is near zero, since in a metal so small a one may be mostly the k-mesh's noise.", "At S1 the asymmetry comes out as 0.00, and 33S's coupling and highest NQR line as 0.061 and 0.031 MHz. Only Vzz is given as a value, and it shows only that the gradient is near zero, since in a metal so small a one may be mostly the k-mesh's noise.", "The remaining notes are on the crystal's structure and ground state.", "The magnetic order is undecided, since the lowest states are too close to rank with confidence.", "The ground state's Fermi level lies less than 0.1 eV above a gap of about 0.3 eV, with 1 electron between them for every 16 atoms. r²SCAN puts the filled 5f levels of protactinium and plutonium too high and the empty ones too low, which can close a gap, and then makes its magnetic order unreliable."]}, "run_times": {"this_property": ["r²SCAN single point with electric field gradients, 2 runs (16 atoms, spin-polarised): 1.7 min (6×6×6 k-mesh) and 2.6 min (8×8×8 k-mesh) on 16 vCPUs (Intel Xeon)."]}}